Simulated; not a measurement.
{"subject": "Diffusion of Ni along the Σ3 (112)[1-10] symmetric tilt boundary of W (bcc)", "series": ["Solutes and the host's own atoms diffusing along the Σ3 (112)[1-10] symmetric tilt boundary of W (bcc), in which the moving element changes", "Diffusion of Ni along grain boundaries of W (bcc), in which the boundary changes", "Diffusion of Ni along the Σ3 (112)[1-10] symmetric tilt boundary of metals, in which the host changes"], "method": "Plane-wave PAW r²SCAN, at a cutoff of 480 eV, with no spin–orbit coupling, zero-point energy, tunnelling or entropy. The periodic cell has 120 sites and one defect, 9.0 Å from its images. Its size is fixed, as are the atoms at its second boundary, 13.0 Å away. The perfect crystal's cell has 128 sites, and meshes that are about as dense. A learned potential proposed the defect's forms and the hops between them, some of several atoms at once, within about 4.5 Å of the boundary. An optimiser of ours then relaxed on r²SCAN's forces the forms that might be lowest, and the forms and saddles of the lowest routes, aiming at 0.03 eV/Å, on 6 k-points and with a Gaussian smearing of 0.25 eV. It passed by those of the host's hops that the potential, corrected by the case's DFT results, put about 0.3 eV or more under their route's top. Hops in which atoms pass from site to site in a ring round the cell were left out. Each relaxed hop was traced from end to end, in steps that move no atom by more than about 1 Å, so a short one may have no points but its ends and its top. No frequencies were calculated. Each energy is a single point on 30 k-points, with a search for lower electronic states, extrapolated from a smearing of 0.15 eV. There the program solves a few k-points and interpolates to the rest, and the search's trials take a coarser mesh. The other methods are such single points on r²SCAN's deciding structures, on 30 k-points, scaled to their own volume of W: PBEsol (360 eV, lengths × 0.9952) and RPBE (360 eV, lengths × 1.0091). Lengths, charges and moments are r²SCAN's. A route is a chain of hops that carries Ni on without end, at least partly along the named direction, and its migration barrier is its highest point over that defect's lowest form. A guest and its vacancy or extra atom travel together, within about half the cell's width, so routes on which they part are left out. Each activation energy counts from the lowest state in its own cell, so where the boundary binds the mover it can have a higher one than the crystal and still carry more. An activation energy adds the cost of forming that defect from the lowest state of Ni in the same cell, with the host's atoms taken from or given to the perfect crystal.", "known_errors": "In random cases without a gap, a second search, twice as hard and on another potential, changed the easiest direction's value by 0.03 eV on average (2% of the mean value), and by over 0.1 eV in 4 of 32, and the other direction's by 0.02 eV on average (1% of the mean value), and by over 0.1 eV in 3 of 32. In tests, mostly of metals' grain boundaries, a new search in a cell of about twice the area changed the easiest direction's value by 0.15 eV on average (8% of the mean value), and by over 0.1 eV in 7 of 12, and the other direction's by 0.13 eV on average (6% of the mean value), and by over 0.1 eV in 3 of 11. One ordered boundary or interface at 0 K isn't a real one, which is more disordered and has many routes.", "lab_check": "This sort missed its lab check, of activation energies in metals. Differences between guests in one metal were off by 0.41 eV, or 148% of their measured size. Differences between metals' self-diffusion were off by 0.50 eV, or 54% of their measured size. Most guests' measurements are of the triple product, which includes segregation, and were compared with the route's top over the guest in the perfect crystal. The median of three of our higher-energy boundaries stood for a polycrystal. Each was taken in its easiest direction, though a real polycrystal needs the harder ones too.", "clean_boundary": {"method": "r²SCAN", "crystal": "bcc", "sigma": 3, "disorientation_deg": 60.0, "energy_J_m2": 0.831, "excess_volume_A": 0.09, "work_of_separation_J_m2": 6.65, "roomiest_hole_radius_A": 1.97, "roomiest_hole_radius_in_the_bulk_A": 1.77, "repeat_in_coincidence_cells": 1, "found_by": "A search of 3,727 trials on interatomic potentials, ranked by the learned PET-MAD, varied the grains' slide, the boundary's number of atoms and its repeat, at the crystal's composition. r²SCAN relaxed the lowest candidates, and this is the lowest of those that ended soundly, or the simplest that ties with it."}, "doubts": ["Some of these results are doubtful; see the notes after them."], "in_the_perfect_crystal": [{"defect": "Ni on a site", "searched": {"PET-MAD": {"starts": 5, "forms": 1}, "r²SCAN": {"forms": 1}}, "forms": [{"form": "A", "Ni": {"neighbours_A": {"W": [2.73, 2.73, 2.74, 2.74, 2.74, 2.74, 2.74, 2.74, 3.13, 3.13, 3.13, 3.13, 3.13, 3.13]}, "next_atom_beyond_those_A": 4.47, "Voronoi_volume_A3": 15.7, "from_the_nearest_W_site_A": 0.0, "Bader_charge_e": -0.32, "moment_muB": 0.0}, "over_the_lowest_form_eV": {"r²SCAN": 0.0}}], "lowest_form_over_the_lowest_state_of_Ni_here_eV": {"r²SCAN": 0.0, "PBEsol": 0.0, "RPBE": 0.0}}, {"defect": "Ni in place of W, with one W vacancy", "searched": {"PET-MAD": {"starts": 25, "forms": 5, "paths": 15}, "r²SCAN": {"forms": 2, "paths": 2}}, "forms": [{"form": "A", "Ni": {"neighbours_A": {"W": [2.72, 2.72, 2.72, 2.73, 2.73, 2.73, 2.77, 3.08, 3.08, 3.08, 3.16, 3.16, 3.16]}, "next_atom_beyond_those_A": 4.41, "Voronoi_volume_A3": 17.1, "from_the_nearest_W_site_A": 0.04, "Bader_charge_e": -0.33, "moment_muB": 0.0}, "emptiest_W_site_before_it_was_emptied": {"neighbours_A": {"W": [2.74, 2.74, 2.74, 2.74, 2.74, 2.74, 2.74, 2.74, 3.17, 3.17, 3.17, 3.17, 3.17, 3.17]}, "next_atom_beyond_those_A": 4.48, "Voronoi_volume_A3": 15.9}, "nearest_atom_to_that_site_now_A": 2.68, "Ni_to_that_A": 2.7, "over_the_lowest_form_eV": {"r²SCAN": 0.0}}, {"form": "B", "Ni": {"neighbours_A": {"W": [2.67, 2.67, 2.68, 2.68, 2.77, 2.77, 2.78, 2.78, 3.11, 3.12, 3.13, 3.14, 3.22]}, "next_atom_beyond_those_A": 4.39, "Voronoi_volume_A3": 15.8, "from_the_nearest_W_site_A": 0.07, "Bader_charge_e": -0.43, "moment_muB": 0.0}, "emptiest_W_site_before_it_was_emptied": {"neighbours_A": {"W": [2.74, 2.74, 2.74, 2.74, 2.74, 2.74, 2.74, 2.74, 3.17, 3.17, 3.17, 3.17, 3.17, 3.17]}, "next_atom_beyond_those_A": 4.48, "Voronoi_volume_A3": 15.9}, "nearest_atom_to_that_site_now_A": 2.7, "Ni_to_that_A": 3.1, "over_the_lowest_form_eV": {"r²SCAN": 0.36}}], "lowest_form_over_the_lowest_state_of_Ni_here_eV": {"r²SCAN": 3.32, "PBEsol": 3.19, "RPBE": 2.97}, "main_hops": [{"hop": 1, "between_forms": ["A", "A"], "atoms_that_move_A": [["Ni", 2.66]], "Ni_at_the_top": {"neighbours_A": {"W": [2.62, 2.62, 2.63, 2.63, 2.63, 2.63]}, "next_atom_beyond_those_A": 3.39, "Voronoi_volume_A3": 18.9, "Bader_charge_e": -0.23, "moment_muB": 0.72}, "top_over_its_two_ends_eV": {"r²SCAN": [0.78, 0.78]}, "top_over_the_lowest_form_eV": {"r²SCAN": 0.78}}, {"hop": 2, "between_forms": ["A", "B"], "atoms_that_move_A": [["W", 2.64]], "W_at_the_top": {"neighbours_A": {"Ni": [2.59], "W": [2.61, 2.61, 2.73, 2.73, 2.75]}, "next_atom_beyond_those_A": 3.12, "Voronoi_volume_A3": 19.2, "Bader_charge_e": 0.17, "moment_muB": 0.0}, "top_over_its_two_ends_eV": {"r²SCAN": [1.75, 1.39]}, "top_over_the_lowest_form_eV": {"r²SCAN": 1.75}}], "lowest_route_in_any_direction": {"hops_in_a_repeat": 5, "repeat_A": 2.74, "highest_hop": 2, "migration_barrier_eV": {"r²SCAN": 1.75, "PBEsol": 1.58, "RPBE": 1.56}}}, {"defect": "Ni as an interstitial, or on a site beside an interstitial W atom", "searched": {"PET-MAD": {"starts": 34, "forms": 1, "paths": 42}, "r²SCAN": {"forms": 1, "paths": 2}}, "forms": [{"form": "A", "Ni": {"neighbours_A": {"W": [2.16, 2.16, 2.16, 2.16]}, "next_atom_beyond_those_A": 2.83, "Voronoi_volume_A3": 12.1, "from_the_nearest_W_site_A": 1.77, "Bader_charge_e": -0.89, "moment_muB": 0.0}, "over_the_lowest_form_eV": {"r²SCAN": 0.0}}], "lowest_form_over_the_lowest_state_of_Ni_here_eV": {"r²SCAN": 5.7, "PBEsol": 5.69, "RPBE": 5.55}, "main_hops": [{"hop": 1, "between_forms": ["A", "A"], "atoms_that_move_A": [["Ni", 1.12]], "Ni_at_the_top": {"neighbours_A": {"W": [2.09, 2.16, 2.16, 2.44, 2.46]}, "next_atom_beyond_those_A": 2.97, "Voronoi_volume_A3": 12.5, "Bader_charge_e": -0.82, "moment_muB": 0.0}, "top_over_its_two_ends_eV": {"r²SCAN": [0.11, 0.11]}, "top_over_the_lowest_form_eV": {"r²SCAN": 0.11}}], "lowest_route_in_any_direction": {"hops_in_a_repeat": 4, "repeat_A": 3.17, "highest_hop": 1, "migration_barrier_eV": {"r²SCAN": 0.11, "PBEsol": 0.1, "RPBE": 0.09}}}], "at_the_boundary": [{"defect": "Ni on a site", "searched": {"PET-MAD": {"starts": 20, "forms": 4}, "r²SCAN": {"forms": 1}}, "forms": [{"form": "A", "Ni": {"height_A": 1.45, "neighbours_A": {"W": [2.65, 2.67, 2.67, 2.7, 2.71, 2.74, 2.82, 2.83, 3.03, 3.1, 3.1, 3.17, 3.18]}, "next_atom_beyond_those_A": 3.91, "Voronoi_volume_A3": 15.7, "from_the_nearest_W_site_A": 0.08, "Bader_charge_e": -0.4, "moment_muB": 0.0}, "over_the_lowest_form_eV": {"r²SCAN": 0.0}}], "lowest_form_over_the_lowest_state_of_Ni_here_eV": {"r²SCAN": 0.0, "PBEsol": 0.0, "RPBE": 0.0}}, {"defect": "Ni in place of W, with one W vacancy", "searched": {"PET-MAD": {"starts": 111, "forms": 85, "paths": 207}, "r²SCAN": {"forms": 13, "paths": 8, "further_tops_looked_at": 2}}, "forms": [{"form": "A", "Ni": {"height_A": 1.38, "neighbours_A": {"W": [2.63, 2.64, 2.64, 2.72, 2.82, 2.82, 2.88, 2.96, 3.05, 3.05, 3.23, 3.23]}, "next_atom_beyond_those_A": 3.71, "Voronoi_volume_A3": 17.4, "from_the_nearest_W_site_A": 0.16, "Bader_charge_e": -0.36, "moment_muB": 0.0}, "emptiest_W_site_before_it_was_emptied": {"height_A": 1.37, "neighbours_A": {"W": [2.72, 2.73, 2.73, 2.74, 2.74, 2.74, 2.79, 2.79, 3.15, 3.16, 3.16, 3.19, 3.19]}, "next_atom_beyond_those_A": 3.88, "Voronoi_volume_A3": 16.2}, "nearest_atom_to_that_site_now_A": 2.58, "Ni_to_that_A": 2.58, "over_the_lowest_form_eV": {"r²SCAN": 0.0}}, {"form": "B", "Ni": {"height_A": 1.48, "neighbours_A": {"W": [2.6, 2.69, 2.69, 2.72, 2.73, 2.76, 2.81, 2.82, 3.02, 3.06, 3.06, 3.23, 3.23]}, "next_atom_beyond_those_A": 3.92, "Voronoi_volume_A3": 15.7, "from_the_nearest_W_site_A": 0.11, "Bader_charge_e": -0.42, "moment_muB": 0.0}, "emptiest_W_site_before_it_was_emptied": {"height_A": 1.37, "neighbours_A": {"W": [2.72, 2.73, 2.73, 2.74, 2.74, 2.74, 2.79, 2.79, 3.15, 3.16, 3.16, 3.19, 3.19]}, "next_atom_beyond_those_A": 3.88, "Voronoi_volume_A3": 16.2}, "nearest_atom_to_that_site_now_A": 2.58, "Ni_to_that_A": 5.27, "over_the_lowest_form_eV": {"r²SCAN": 0.08}}, {"form": "C", "Ni": {"height_A": 1.38, "neighbours_A": {"W": [2.63, 2.64, 2.66, 2.66, 2.72, 2.82, 2.82, 3.04, 3.1, 3.1, 3.16, 3.16]}, "next_atom_beyond_those_A": 3.82, "Voronoi_volume_A3": 17.1, "from_the_nearest_W_site_A": 0.1, "Bader_charge_e": -0.37, "moment_muB": 0.0}, "emptiest_W_site_before_it_was_emptied": {"height_A": 1.37, "neighbours_A": {"W": [2.72, 2.73, 2.73, 2.74, 2.74, 2.74, 2.79, 2.79, 3.15, 3.16, 3.16, 3.19, 3.19]}, "next_atom_beyond_those_A": 3.88, "Voronoi_volume_A3": 16.2}, "nearest_atom_to_that_site_now_A": 2.61, "Ni_to_that_A": 2.85, "over_the_lowest_form_eV": {"r²SCAN": 0.15}}, {"form": "D", "Ni": {"height_A": 2.63, "neighbours_A": {"W": [2.7, 2.71, 2.71, 2.72, 2.74, 2.76, 2.78, 3.04, 3.08, 3.14, 3.16, 3.16, 3.17]}, "next_atom_beyond_those_A": 4.4, "Voronoi_volume_A3": 17.2, "from_the_nearest_W_site_A": 0.05, "Bader_charge_e": -0.33, "moment_muB": -0.0}, "emptiest_W_site_before_it_was_emptied": {"height_A": 1.37, "neighbours_A": {"W": [2.72, 2.73, 2.73, 2.74, 2.74, 2.74, 2.79, 2.79, 3.15, 3.16, 3.16, 3.19, 3.19]}, "next_atom_beyond_those_A": 3.88, "Voronoi_volume_A3": 16.2}, "nearest_atom_to_that_site_now_A": 2.59, "Ni_to_that_A": 2.68, "over_the_lowest_form_eV": {"r²SCAN": 0.45}}, {"form": "E", "Ni": {"height_A": 1.46, "neighbours_A": {"W": [2.64, 2.65, 2.69, 2.7, 2.72, 2.84, 2.86, 2.99, 3.09, 3.11, 3.12, 3.16]}, "next_atom_beyond_those_A": 3.86, "Voronoi_volume_A3": 17.2, "from_the_nearest_W_site_A": 0.11, "Bader_charge_e": -0.39, "moment_muB": 0.0}, "emptiest_W_site_before_it_was_emptied": {"height_A": 2.63, "neighbours_A": {"W": [2.73, 2.73, 2.74, 2.74, 2.74, 2.75, 2.75, 2.78, 3.16, 3.16, 3.16, 3.16, 3.17, 3.21]}, "next_atom_beyond_those_A": 4.47, "Voronoi_volume_A3": 15.9}, "nearest_atom_to_that_site_now_A": 2.64, "Ni_to_that_A": 2.67, "over_the_lowest_form_eV": {"r²SCAN": 0.45}}, {"form": "F", "Ni": {"height_A": 1.41, "neighbours_A": {"W": [2.66, 2.67, 2.67, 2.7, 2.72, 2.78, 2.84, 2.84, 3.03, 3.09, 3.1, 3.12, 3.16]}, "next_atom_beyond_those_A": 3.8, "Voronoi_volume_A3": 15.7, "from_the_nearest_W_site_A": 0.1, "Bader_charge_e": -0.37, "moment_muB": -0.0}, "emptiest_W_site_before_it_was_emptied": {"height_A": 2.63, "neighbours_A": {"W": [2.73, 2.73, 2.74, 2.74, 2.74, 2.75, 2.75, 2.78, 3.16, 3.16, 3.16, 3.16, 3.17, 3.21]}, "next_atom_beyond_those_A": 4.47, "Voronoi_volume_A3": 15.9}, "nearest_atom_to_that_site_now_A": 2.66, "Ni_to_that_A": 4.37, "over_the_lowest_form_eV": {"r²SCAN": 0.73}}, {"form": "G", "Ni": {"height_A": 2.68, "neighbours_A": {"W": [2.69, 2.7, 2.71, 2.71, 2.71, 2.79, 2.79, 3.03, 3.06, 3.07, 3.14, 3.15, 3.29]}, "next_atom_beyond_those_A": 4.4, "Voronoi_volume_A3": 17.0, "from_the_nearest_W_site_A": 0.1, "Bader_charge_e": -0.35, "moment_muB": 0.0}, "emptiest_W_site_before_it_was_emptied": {"height_A": 2.63, "neighbours_A": {"W": [2.73, 2.73, 2.74, 2.74, 2.74, 2.75, 2.75, 2.78, 3.16, 3.16, 3.16, 3.16, 3.17, 3.21]}, "next_atom_beyond_those_A": 4.47, "Voronoi_volume_A3": 15.9}, "nearest_atom_to_that_site_now_A": 2.6, "Ni_to_that_A": 2.66, "over_the_lowest_form_eV": {"r²SCAN": 0.75}}, {"form": "H", "Ni": {"height_A": 2.67, "neighbours_A": {"W": [2.64, 2.68, 2.69, 2.7, 2.71, 2.75, 2.76, 2.8, 3.05, 3.08, 3.15, 3.15, 3.26]}, "next_atom_beyond_those_A": 4.39, "Voronoi_volume_A3": 15.7, "from_the_nearest_W_site_A": 0.09, "Bader_charge_e": -0.46, "moment_muB": 0.0}, "emptiest_W_site_before_it_was_emptied": {"height_A": 1.37, "neighbours_A": {"W": [2.72, 2.73, 2.73, 2.74, 2.74, 2.74, 2.79, 2.79, 3.15, 3.16, 3.16, 3.19, 3.19]}, "next_atom_beyond_those_A": 3.88, "Voronoi_volume_A3": 16.2}, "nearest_atom_to_that_site_now_A": 2.57, "Ni_to_that_A": 3.14, "over_the_lowest_form_eV": {"r²SCAN": 0.78}}], "lowest_form_over_the_lowest_state_of_Ni_here_eV": {"r²SCAN": 2.92, "PBEsol": 2.9, "RPBE": 2.66}, "main_hops": [{"hop": 1, "between_forms": ["A", "C"], "atoms_that_move_A": [["Ni", 2.69]], "Ni_at_the_top": {"height_A": 1.27, "neighbours_A": {"W": [2.59, 2.59, 2.62, 2.71, 2.71, 2.78, 2.93, 3.19, 3.19]}, "next_atom_beyond_those_A": 3.57, "Voronoi_volume_A3": 18.7, "Bader_charge_e": -0.3, "moment_muB": 0.0}, "top_over_its_two_ends_eV": {"r²SCAN": [0.52, 0.36]}, "top_over_the_lowest_form_eV": {"r²SCAN": 0.52}}, {"hop": 2, "between_forms": ["D", "E"], "atoms_that_move_A": [["Ni", 2.63]], "Ni_at_the_top": {"height_A": 1.94, "neighbours_A": {"W": [2.61, 2.63, 2.64, 2.64, 2.64, 2.66]}, "next_atom_beyond_those_A": 3.25, "Voronoi_volume_A3": 18.8, "Bader_charge_e": -0.27, "moment_muB": 0.55}, "top_over_its_two_ends_eV": {"r²SCAN": [0.71, 0.7]}, "top_over_the_lowest_form_eV": {"r²SCAN": 1.16}}, {"hop": 3, "between_forms": ["one that isn't listed", "C"], "atoms_that_move_A": [["W", 2.51]], "W_at_the_top": {"height_A": 2.08, "neighbours_A": {"W": [2.62, 2.64, 2.73, 2.75, 2.75], "Ni": [2.69]}, "next_atom_beyond_those_A": 3.13, "Voronoi_volume_A3": 19.4, "Bader_charge_e": 0.15, "moment_muB": 0.0}, "top_over_the_lowest_form_eV": {"r²SCAN": 1.86}}, {"hop": 4, "between_forms": ["B", "F"], "atoms_that_move_A": [["W", 2.62]], "W_at_the_top": {"height_A": 1.75, "neighbours_A": {"W": [2.69, 2.69, 2.7, 2.73, 2.75, 2.76, 3.11, 3.17, 3.2]}, "next_atom_beyond_those_A": 3.63, "Voronoi_volume_A3": 19.5, "Bader_charge_e": 0.09, "moment_muB": -0.0}, "top_over_its_two_ends_eV": {"r²SCAN": [1.81, 1.15]}, "top_over_the_lowest_form_eV": {"r²SCAN": 1.88}}, {"hop": 5, "between_forms": ["H", "G"], "atoms_that_move_A": [["W", 2.55]], "W_at_the_top": {"height_A": 1.83, "neighbours_A": {"W": [2.6, 2.66, 2.75, 2.76, 2.76, 2.95, 3.17, 3.26], "Ni": [2.61]}, "next_atom_beyond_those_A": 3.54, "Voronoi_volume_A3": 19.0, "Bader_charge_e": 0.12, "moment_muB": 0.0}, "top_over_its_two_ends_eV": {"r²SCAN": [1.12, 1.15]}, "top_over_the_lowest_form_eV": {"r²SCAN": 1.9}}], "lowest_route_along_[1-10]": {"hops_in_a_repeat": 14, "repeat_A": {"[1-10]": 4.48, "[11-1]": 0.0}, "highest_hop": 5, "migration_barrier_eV": {"r²SCAN": 1.9, "PBEsol": 1.72, "RPBE": 1.7}}, "lowest_route_along_[11-1]": {"hops_in_a_repeat": 7, "repeat_A": {"[1-10]": 0.0, "[11-1]": 2.74}, "highest_hop": 4, "migration_barrier_eV": {"r²SCAN": 1.88, "PBEsol": 1.72, "RPBE": 1.68}}}, {"defect": "Ni as an interstitial, or on a site beside an interstitial W atom", "searched": {"PET-MAD": {"starts": 129, "forms": 20, "paths": 268}, "r²SCAN": {"forms": 3, "paths": 10, "further_tops_looked_at": 30}}, "forms": [{"form": "A", "Ni": {"height_A": 0.0, "neighbours_A": {"W": [2.14, 2.21, 2.21, 2.4, 2.4, 2.59]}, "next_atom_beyond_those_A": 2.98, "Voronoi_volume_A3": 11.9, "from_the_nearest_W_site_A": 1.64, "Bader_charge_e": -0.99, "moment_muB": 0.0}, "over_the_lowest_form_eV": {"r²SCAN": 0.0}}, {"form": "B", "Ni": {"height_A": 1.3, "neighbours_A": {"W": [2.14, 2.17, 2.25, 2.32, 2.52, 2.6]}, "next_atom_beyond_those_A": 2.97, "Voronoi_volume_A3": 12.0, "from_the_nearest_W_site_A": 1.5, "Bader_charge_e": -0.97, "moment_muB": 0.0}, "over_the_lowest_form_eV": {"r²SCAN": 1.03}}, {"form": "C", "Ni": {"height_A": 0.02, "neighbours_A": {"W": [2.1, 2.11]}, "next_atom_beyond_those_A": 2.59, "Voronoi_volume_A3": 12.9, "from_the_nearest_W_site_A": 1.33, "Bader_charge_e": -0.81, "moment_muB": 0.0}, "over_the_lowest_form_eV": {"r²SCAN": 1.39}}], "lowest_form_over_the_lowest_state_of_Ni_here_eV": {"r²SCAN": 3.47, "PBEsol": 3.52, "RPBE": 3.46}, "main_hops": [{"hop": 1, "between_forms": ["A", "B"], "atoms_that_move_A": [["Ni", 1.98]], "Ni_at_the_top": {"height_A": 1.29, "neighbours_A": {"W": [2.12, 2.19, 2.3, 2.39, 2.47]}, "next_atom_beyond_those_A": 2.82, "Voronoi_volume_A3": 12.6, "Bader_charge_e": -0.86, "moment_muB": 0.0}, "top_over_its_two_ends_eV": {"r²SCAN": [1.45, 0.43]}, "top_over_the_lowest_form_eV": {"r²SCAN": 1.45}}, {"hop": 2, "between_forms": ["C", "B"], "atoms_that_move_A": [["Ni", 1.66], ["W", 0.87]], "Ni_at_the_top": {"height_A": 0.59, "neighbours_A": {"W": [2.1, 2.15, 2.31, 2.38, 2.6]}, "next_atom_beyond_those_A": 2.76, "Voronoi_volume_A3": 12.7, "Bader_charge_e": -0.84, "moment_muB": 0.0}, "top_over_its_two_ends_eV": {"r²SCAN": [0.08, 0.44]}, "top_over_the_lowest_form_eV": {"r²SCAN": 1.47}}, {"hop": 3, "between_forms": ["B", "A"], "atoms_that_move_A": [["Ni", 2.97]], "Ni_at_the_top": {"height_A": 0.37, "neighbours_A": {"W": [2.12, 2.17, 2.21, 2.45, 2.51]}, "next_atom_beyond_those_A": 2.98, "Voronoi_volume_A3": 13.0, "Bader_charge_e": -0.8, "moment_muB": 0.0}, "top_over_its_two_ends_eV": {"r²SCAN": [0.48, 1.5]}, "top_over_the_lowest_form_eV": {"r²SCAN": 1.5}}], "lowest_route_along_[1-10]": {"hops_in_a_repeat": 5, "repeat_A": {"[1-10]": 4.48, "[11-1]": 0.0}, "highest_hop": 2, "migration_barrier_eV": {"r²SCAN": 1.47, "PBEsol": 1.43, "RPBE": 1.38}}, "lowest_route_along_[11-1]": {"hops_in_a_repeat": 3, "repeat_A": {"[1-10]": 4.48, "[11-1]": 2.74}, "highest_hop": 3, "migration_barrier_eV": {"r²SCAN": 1.5, "PBEsol": 1.47, "RPBE": 1.39}}}], "result": {"in the perfect crystal": {"carried_in_r²SCAN_by": "Ni in place of W, with one W vacancy", "activation_energy_eV": {"r²SCAN": 5.07, "PBEsol": 4.77, "RPBE": 4.53}}, "along [1-10]": {"carried_in_r²SCAN_by": "Ni in place of W, with one W vacancy", "activation_energy_eV": {"r²SCAN": 4.82, "PBEsol": 4.62, "RPBE": 4.36}}, "along [11-1]": {"carried_in_r²SCAN_by": "Ni in place of W, with one W vacancy", "activation_energy_eV": {"r²SCAN": 4.81, "PBEsol": 4.62, "RPBE": 4.34}}, "segregation_energy_eV_negative_if_bound": {"r²SCAN": -0.56, "PBEsol": -0.5, "RPBE": -0.48}, "easiest_top_over_the_lowest_state_in_the_perfect_crystal_eV": {"r²SCAN": 4.25, "PBEsol": 4.11, "RPBE": 3.86}, "easiest_direction_less_the_perfect_crystal_eV": {"r²SCAN": -0.26, "PBEsol": -0.15, "RPBE": -0.19}, "agreement": "The methods agree on the sign. In r²SCAN, PBEsol and RPBE the activation energy is lower along the boundary. They span 0.11 eV, or 42% of the largest.", "with_the_segregation_energy_counted": {"about": "That difference plus the segregation energy is the change in the activation energy of the flux of Ni, while it's dilute and in equilibrium with the perfect crystal. A strongly bound one soon fills its sites, and then gains less.", "easiest_direction_less_the_perfect_crystal_eV": {"r²SCAN": -0.82, "PBEsol": -0.66, "RPBE": -0.67}, "agreement": "The methods agree on the sign. In r²SCAN, PBEsol and RPBE that flux has a lower activation energy along the boundary. They span 0.16 eV, or 20% of the largest."}, "log10_rates": {"about": "The common logarithm of (kT/h) exp(−E/kT), per second, with that activation energy as E. The prefactor is assumed, and entropies and correlation are left out, so it may be off by a few powers of ten.", "at_100_C": {"easiest direction": {"r²SCAN": -52.1, "PBEsol": -49.5, "RPBE": -45.7, "spread": 6.4}, "perfect crystal": {"r²SCAN": -55.6, "PBEsol": -51.5, "RPBE": -48.3, "spread": 7.3}}, "at_400_C": {"easiest direction": {"r²SCAN": -22.9, "PBEsol": -21.4, "RPBE": -19.3, "spread": 3.6}, "perfect crystal": {"r²SCAN": -24.8, "PBEsol": -22.6, "RPBE": -20.8, "spread": 4.0}}}}, "structures": {"of": "Ni in place of W, with one W vacancy, at the boundary, relaxed in r²SCAN", "cell_A": [[8.9633, 0.0, 0.0], [4.4816, 8.2333, 0.0], [0.0, 0.0, 26.0521]], "boundary_at_z_A": 13.03, "symbols": "W W W W W W W W W W W W W W W W W W W W W W W W W W W W W W W W W W W W W W W W W W W W W W W W W W W W W W W W W W W W W W W W W W W W W W W W W W W W W W W W W W W W W W W W W W W W W W W W W W W W W W W W W W W W W W W W W W W W W W Ni", "lowest_form_A": [[0.0, 0.48, 0.0], [2.24, 2.29, 1.37], [2.24, 2.29, 24.68], [4.48, 0.48, 0.0], [6.72, 2.29, 1.37], [6.72, 2.29, 24.68], [4.48, 3.22, 0.0], [6.72, 5.03, 1.37], [6.72, 5.03, 24.68], [4.48, 5.97, 0.0], [6.72, 7.78, 1.37], [6.72, 7.78, 24.68], [8.96, 3.22, 0.0], [11.2, 5.03, 1.37], [11.2, 5.03, 24.68], [8.96, 5.97, 0.0], [11.2, 7.78, 1.37], [11.2, 7.78, 24.68], [0.0, 1.38, 2.64], [2.24, 0.45, 3.95], [0.0, 2.28, 5.24], [2.24, 1.37, 6.56], [0.0, 0.45, 7.84], [2.24, 2.28, 9.19], [0.02, 1.35, 10.42], [0.04, 2.26, 12.97], [2.24, 0.48, 14.27], [0.02, 1.39, 15.61], [2.24, 2.3, 16.88], [0.0, 0.48, 18.21], [2.24, 1.38, 19.51], [0.0, 2.29, 20.81], [2.24, 0.46, 22.1], [0.0, 1.38, 23.41], [4.48, 1.38, 2.64], [6.72, 0.45, 3.94], [4.48, 2.28, 5.24], [6.72, 1.36, 6.53], [4.48, 0.45, 7.84], [6.72, 2.28, 9.11], [4.47, 1.35, 10.42], [6.73, 0.41, 11.65], [4.45, 2.26, 12.97], [6.73, 0.5, 14.36], [4.47, 1.39, 15.61], [6.72, 2.31, 16.92], [4.48, 0.48, 18.21], [6.72, 1.38, 19.51], [4.48, 2.29, 20.81], [6.72, 0.46, 22.11], [4.48, 1.38, 23.41], [4.48, 4.12, 2.64], [6.72, 3.19, 3.94], [4.48, 5.02, 5.23], [6.72, 4.11, 6.54], [4.48, 3.2, 7.84], [6.72, 5.02, 9.13], [4.46, 4.07, 10.43], [6.72, 3.17, 11.66], [4.5, 5.01, 12.99], [6.73, 3.22, 14.37], [4.47, 4.12, 15.63], [6.73, 5.05, 16.93], [4.48, 3.22, 18.21], [6.72, 4.13, 19.52], [4.48, 5.04, 20.81], [6.72, 3.2, 22.11], [4.48, 4.13, 23.41], [4.48, 6.87, 2.64], [6.72, 5.94, 3.95], [4.49, 7.77, 5.24], [6.72, 6.85, 6.54], [4.48, 5.94, 7.83], [6.72, 7.79, 9.14], [4.51, 6.85, 10.41], [6.72, 5.97, 11.67], [4.51, 7.76, 13.01], [6.73, 5.96, 14.39], [4.49, 6.88, 15.62], [6.73, 7.8, 16.92], [4.48, 5.96, 18.22], [6.72, 6.87, 19.51], [4.48, 7.78, 20.81], [6.72, 5.95, 22.11], [4.48, 6.87, 23.41], [8.96, 4.12, 2.64], [11.2, 3.19, 3.95], [8.96, 5.02, 5.23], [11.2, 4.11, 6.54], [8.97, 3.2, 7.84], [11.21, 5.01, 9.15], [8.98, 4.07, 10.43], [8.95, 5.01, 12.99], [11.21, 3.26, 14.25], [8.98, 4.12, 15.63], [11.21, 5.05, 16.9], [8.97, 3.22, 18.21], [11.21, 4.12, 19.51], [8.96, 5.04, 20.81], [11.2, 3.2, 22.11], [8.96, 4.13, 23.41], [8.96, 6.87, 2.64], [11.2, 5.94, 3.94], [8.96, 7.77, 5.24], [11.2, 6.85, 6.54], [8.96, 5.94, 7.83], [11.2, 7.77, 9.12], [8.94, 6.85, 10.42], [11.21, 5.9, 11.66], [8.94, 7.76, 13.01], [11.21, 5.98, 14.35], [8.96, 6.88, 15.62], [11.21, 7.81, 16.92], [8.97, 5.96, 18.22], [11.2, 6.87, 19.51], [8.96, 7.78, 20.81], [11.2, 5.95, 22.11], [8.96, 6.87, 23.41], [2.24, 0.62, 11.64]], "top_of_the_easiest_route_A": [[0.0, 0.48, 0.0], [2.24, 2.29, 1.37], [2.24, 2.29, 24.68], [4.48, 0.48, 0.0], [6.72, 2.29, 1.37], [6.72, 2.29, 24.68], [4.48, 3.22, 0.0], [6.72, 5.03, 1.37], [6.72, 5.03, 24.68], [4.48, 5.97, 0.0], [6.72, 7.78, 1.37], [6.72, 7.78, 24.68], [8.96, 3.22, 0.0], [11.2, 5.03, 1.37], [11.2, 5.03, 24.68], [8.96, 5.97, 0.0], [11.2, 7.78, 1.37], [11.2, 7.78, 24.68], [0.0, 1.39, 2.64], [2.26, 0.47, 3.94], [0.02, 2.3, 5.23], [2.26, 1.4, 6.54], [0.04, 0.49, 7.83], [2.27, 2.32, 9.15], [0.01, 1.4, 10.41], [-0.03, 2.27, 12.98], [2.21, 0.41, 14.28], [-0.02, 1.34, 15.61], [2.21, 2.26, 16.91], [-0.02, 0.44, 18.21], [2.22, 1.35, 19.52], [-0.02, 2.27, 20.82], [2.23, 0.44, 22.11], [-0.0, 1.37, 23.41], [4.49, 1.39, 2.65], [6.73, 0.47, 3.94], [4.5, 2.31, 5.25], [6.74, 1.4, 6.53], [4.5, 0.5, 7.83], [6.76, 2.31, 9.07], [4.5, 1.41, 10.44], [6.72, 0.57, 11.63], [4.41, 2.21, 13.05], [6.69, 0.4, 14.35], [4.44, 1.33, 15.64], [6.7, 2.25, 16.9], [4.46, 0.43, 18.21], [6.7, 1.35, 19.51], [4.47, 2.27, 20.82], [6.71, 0.44, 22.11], [4.48, 1.37, 23.41], [4.49, 4.13, 2.64], [6.73, 3.21, 3.94], [4.5, 5.05, 5.24], [6.74, 4.15, 6.53], [4.51, 3.25, 7.9], [6.77, 5.07, 9.11], [5.93, 3.61, 11.27], [4.43, 5.01, 13.03], [6.69, 3.14, 14.25], [4.46, 4.07, 15.63], [6.69, 4.99, 16.92], [4.46, 3.18, 18.22], [6.7, 4.09, 19.51], [4.47, 5.01, 20.82], [6.71, 3.18, 22.11], [4.48, 4.12, 23.41], [4.49, 6.88, 2.64], [6.73, 5.96, 3.94], [4.5, 7.79, 5.24], [6.74, 6.89, 6.53], [4.5, 5.97, 7.85], [6.73, 7.82, 9.12], [4.52, 6.87, 10.41], [6.77, 6.12, 11.72], [4.48, 7.74, 13.01], [6.68, 5.9, 14.38], [4.45, 6.83, 15.63], [6.69, 7.75, 16.92], [4.46, 5.92, 18.22], [6.7, 6.84, 19.51], [4.47, 7.76, 20.82], [6.71, 5.93, 22.11], [4.48, 6.86, 23.41], [8.97, 4.13, 2.64], [11.22, 3.21, 3.95], [8.98, 5.05, 5.24], [11.23, 4.14, 6.55], [8.99, 3.23, 7.83], [11.22, 5.08, 9.13], [8.96, 4.15, 10.42], [11.28, 3.34, 11.63], [8.92, 4.99, 12.99], [11.14, 3.16, 14.36], [8.92, 4.07, 15.63], [11.18, 5.0, 16.93], [8.94, 3.18, 18.21], [11.19, 4.09, 19.51], [8.95, 5.01, 20.82], [11.19, 3.18, 22.11], [8.96, 4.12, 23.41], [8.97, 6.87, 2.64], [11.21, 5.95, 3.94], [8.98, 7.8, 5.24], [11.22, 6.89, 6.52], [8.99, 5.98, 7.83], [11.22, 7.81, 9.11], [8.96, 6.92, 10.4], [11.2, 6.04, 11.66], [8.93, 7.72, 13.03], [11.18, 5.89, 14.38], [8.93, 6.82, 15.62], [11.18, 7.75, 16.93], [8.94, 5.92, 18.22], [11.19, 6.84, 19.52], [8.95, 7.76, 20.82], [11.19, 5.93, 22.11], [8.96, 6.86, 23.41], [2.25, 0.62, 11.6]]}, "notes_on_the_results": {"doubts": ["For Ni as an interstitial, or on a site beside an interstitial W atom, at the boundary: at its highest point along [1-10] the two sides have sheared by 0.4 Å, which one defect couldn't do to a wide boundary, so that barrier may depend on the cell's width."]}, "run_times": ["search for forms and paths on the learned potential PET-MAD, 26 runs (119 to 129 atoms): 1 to 1,480 s each on 8 vCPUs (AMD EPYC, AMD EPYC 9755, Intel Xeon).", "search for forms and paths on the learned potential PET-MAD, 2 runs (119 to 121 atoms): 759 to 3,155 s each on 16 vCPUs (AMD EPYC 9755).", "force constants on the learned potential PET-MAD, from which DFT's optimiser starts, 18 runs (119 to 121 atoms): 33 to 174 s each on 8 vCPUs (AMD EPYC 9755).", "r²SCAN relaxations of forms, paths and saddles in the DFT code, 24 runs (119 to 121 atoms): 23 to 164 s each on one H100.", "r²SCAN single point, with a search for lower electronic states, in the DFT code, 23 runs (119 to 127 atoms): 30 to 48 s each on one H100.", "PBEsol stresses of the perfect crystal, for its lattice, in the DFT code (1 atoms): 4 s on 16 vCPUs (AMD EPYC).", "PBEsol single point, with a search for lower electronic states, in the DFT code, 11 runs (119 to 128 atoms): 22 to 45 s each on one H100.", "RPBE stresses of the perfect crystal, for its lattice, in the DFT code (1 atoms): 5 s on 16 vCPUs (AMD EPYC).", "RPBE single point, with a search for lower electronic states, in the DFT code, 10 runs (119 to 121 atoms): 21 to 34 s each on one H100.", "r²SCAN relaxations of forms, paths and saddles in the DFT code, in which at least one calculation stopped for want of memory, 8 runs: 299 to 790 s each on 8 vCPUs (AMD EPYC).", "r²SCAN relaxations of forms, paths and saddles in the DFT code, 8 runs (127 to 129 atoms): 307 to 845 s each on 16 vCPUs (AMD EPYC).", "r²SCAN single point, with a search for lower electronic states, in the DFT code, 5 runs (127 to 129 atoms): 23 to 39 s each on one H200.", "RPBE single point, with a search for lower electronic states, in the DFT code, 5 runs (127 to 129 atoms): 15 to 24 s each on one H200.", "PBEsol single point, with a search for lower electronic states, in the DFT code, 4 runs (127 to 129 atoms): 16 to 26 s each on one H200.", "r²SCAN single point, with a search for lower electronic states, in the DFT code (128 atoms): 315 s on 16 vCPUs (AMD EPYC).", "PBEsol single point, with a search for lower electronic states, in the DFT code (128 atoms): 95 s on 16 vCPUs (AMD EPYC).", "RPBE single point, with a search for lower electronic states, in the DFT code (128 atoms): 134 s on 16 vCPUs (AMD EPYC)."]}